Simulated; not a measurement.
{"formula": "RuPd4", "space_group": "I4/m", "property": "electric field gradients and quadrupole couplings", "method": {"name": "r²SCAN", "program": "our DFT code", "known_error": "In our tests on 74 crystals, none a known magnet or with a U, 83 quadrupole couplings lay typically 10% from the measured ones, but small ones can be far off, and in four salts with nearly degenerate d orbitals Fe's Mössbauer splittings were mostly 1.6 to 3 times too large."}, "notes": ["The gradients are for atoms at rest. Vzz is the tensor's principal value of largest size. A coupling is the size of eQVzz/h, for the isotope's tabulated quadrupole moment Q (Stone, IAEA, INDC(NDS)-0833, 2021).", "The gradient at Pd is what is left of large parts that cancel. In our repeats of gradients over 0.3 × 10²¹ V/m² that passed our other checks, our DFT code's and VASP's sizes differed by over a quarter at 3 of 36 sites of Pd and 12 of 55 of Pt.", "The remaining notes are on the crystal's structure and ground state.", "r²SCAN can give a metal moments that are too large, or that the real one lacks, and can choose the wrong order."], "caution": "Some of these results are doubtful; see the notes after them.", "structure": {"cell": {"a": 6.185, "c": 3.881}, "sites": [["Ru", "2a", 0, 0, 0], ["Pd", "8h", 0.2027, 0.399, 0]], "relaxed_in": "r²SCAN", "starting_structure": "a guess, made by putting other elements into a structure that a learned potential had relaxed, and scaling its cell"}, "values": {"sites": {"Ru": {"Vzz_1e21_V_per_m2": -0.66, "asymmetry": 0.05, "isotope": "101Ru", "quadrupole_coupling_size_MHz": 7.31, "highest_NQR_line_MHz": 2.19}, "Pd": {"Vzz_1e21_V_per_m2": -2.77, "asymmetry": 0.73, "Vzz_axis": "at right angles to c", "isotope": "105Pd", "quadrupole_coupling_size_MHz": 44.2, "highest_NQR_line_MHz": 12.2}}}, "ground_state": {"method": "r²SCAN", "program": "our DFT code", "energy_above_hull_meV_per_atom": 114, "magnetic_order": "antiferromagnetic"}, "notes_on_the_results": {"notes": ["By Löwdin's projections, Pd's d orbitals hold 9.27 electrons, and dxy + dx²−y² − (dxz + dyz)/2 − dz² is −0.06, with z along the axis of Vzz. These counts move charge from anions to cations, so they compare only between sites with like neighbours, and to about 0.03 electron. A positive imbalance makes Vzz more positive, but uneven p orbitals, which aren't counted, often outweigh it.", "At Ru, a coarser mesh of k-points may change the gradient by up to a quarter, or by 0.04 × 10²¹ V/m² where it is small.", "The gradients are those of the magnetic state, whose order, uneven filling of the orbitals or slight distortion can give a site a gradient or an asymmetry that the structure's symmetry forbids. Where it makes a site's atoms differ, the largest is given. Vzz runs from −2.77 to −2.36 at Pd. An NQR line leaves out the hyperfine field of that order, which would split it.", "The remaining notes are on the crystal's structure and ground state.", "In its magnetic order, a distortion strains the crystal by up to 0.2%, which is averaged out in the structure that is given.", "The ground state leaves out spin–orbit coupling, which is strong on Ru, and can change or remove the moments, and with them the order and any gap."]}, "run_times": {"this_property": ["Our DFT code, r²SCAN single point with electric field gradients, 2 runs (10 atoms, spin-polarised): 58 s (1,296 k-points) and 1.8 min (2,904 k-points) on 16 vCPUs (AMD EPYC).", "Our DFT code, r²SCAN single point (10 atoms, 648 k-points, spin-polarised): 43 s on 16 vCPUs (AMD EPYC).", "Together these used 56 vCPU-minutes."]}}